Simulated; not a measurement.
{"formula": "Sr2YbReO6", "space_group": "Fm-3m", "property": "Bader charges", "method": {"name": "r²SCAN, with Bader's analysis of the density", "program": "our DFT code", "known_error": "In our tests on over 100 crystals, our DFT code's and VASP's mean charges of an element differed by 0.01 e in the median, and by about 0.3 e at most, in perchlorates, where our DFT code's match a calculation with all the electrons."}, "notes": ["A Bader charge is not an oxidation state: in a salt it's usually smaller, and in an alloy it also counts how the atoms share the space.", "Our own script averages the atoms' charges, and gives any maximum of the density on a bond between two like atoms of a non-metal or metalloid to those atoms.", "Electrons between the atoms, as in an electride, count as an atom's unless the density has a maximum there.", "The values leave out spin–orbit coupling.", "The remaining notes are on the crystal's structure and ground state.", "A real form can lie above another if it is made at high pressure or temperature. DFT can also misrank two forms, as r²SCAN puts rutile above anatase, and hcp Co above bcc.", "r²SCAN binds trivalent Yb too weakly, by about 0.6 eV for each Yb atom beyond its usual error, and divalent YbCl₂ by 0.4, in our tests against measurement. It also puts Yb's filled 4f levels too high, which narrows the gap of a compound of divalent Yb or closes it.", "r²SCAN can give a metal moments that are too large, or that the real one lacks, and can choose the wrong order."], "caution": "The crystal's structure or ground state is in some doubt; see the notes after the results.", "structure": {"cell": {"a": 8.214}, "sites": [["Sr", "8c", 0.25, 0.25, 0.25], ["Yb", "4a", 0, 0, 0], ["Re", "4b", 0.5, 0.5, 0.5], ["O", "24e", 0.2645, 0, 0]], "relaxed_in": "r²SCAN", "starting_structure": "a calculated one from the Materials Project"}, "values": {"mean_charges_e": {"Sr": 1.65, "Yb": 1.97, "Re": 2.67, "O": -1.32}, "mean_basin_volumes_Å3": {"Sr": 17.4, "Yb": 11.7, "Re": 9.6, "O": 13.7}}, "ground_state": {"method": "r²SCAN", "program": "our DFT code", "energy_above_hull_meV_per_atom": 42, "magnetic_order": "ferrimagnetic", "kind_of_order_is_decided_in_this_method": false}, "notes_on_the_results": {"notes": ["The remaining notes are on the crystal's structure and ground state.", "The crystal lies 42 meV per atom above another structure of this formula, one built by analogy with a form of Sr₂CaReO₆, in space group P2_1/c.", "The magnetic order is undecided, since the lowest states are too close to rank with confidence.", "A distortion to a lower symmetry strains the crystal by up to 0.2%, which is averaged out in the structure that is given.", "With an open 4f shell on Yb, the crystal may really have a gap: in our tests r²SCAN left none in NaYbS₂, to which HSE06 gave 2.2 eV.", "The ground state leaves out spin–orbit coupling, which is strong on Re, and can change or remove the moments, and with them the order and any gap."]}, "run_times": {"this_property": ["Our DFT code, r²SCAN single point with Bader charges (10 atoms, 9×9×9 k-mesh, spin-polarised): 47 s on 16 vCPUs (AMD EPYC)."]}}